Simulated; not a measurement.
{"formula": "Eu3HgO", "space_group": "Pm-3m", "property": "plasma frequency and Fermi velocity", "method": {"name": "r²SCAN+rVV10", "program": "The DFT code and BoltzTraP2 26.3.1", "known_error": "In our tests on 28 metals, its plasma frequencies missed the measured ones by 13% in the median and were mostly too high, most of all in the magnets Fe and FeSn, at 1.7 and 2.6 times the measured."}, "notes": ["BoltzTraP2 interpolated the bands from 168 irreducible k-points. The sums over the Fermi surface are at 300 K, without spin–orbit coupling. The plasma frequency is Drude's, unscreened. All electrons are taken to have one mean free path λ, which isn't calculated. Correlations that make electrons heavier are left out.", "These are the figures of the magnetic order that is given, and can change much with that order.", "The remaining notes are on the crystal's structure and ground state.", "r²SCAN puts Eu's filled 4f levels too high, which narrows the gap of a compound of divalent Eu or closes it, and its volume can be 5% too small. It also binds trivalent Eu too weakly, by about 0.6 eV for each Eu atom beyond its usual error, in our test against measurement."], "caution": "The crystal's structure or ground state is in some doubt; see the notes after the results.", "values": {"plasma_frequency_eV": 2.93, "rms_fermi_velocity_1e5_m_per_s": 2.34, "resistivity_times_mean_free_path_1e-16_ohm_m2": 22.4, "spin_polarisation_of_current_percent": -75}, "structure": {"cell": {"a": 4.966}, "sites": [["Eu", "3c", 0, 0.5, 0.5], ["Hg", "1a", 0, 0, 0], ["O", "1b", 0.5, 0.5, 0.5]], "relaxed_in": "r²SCAN+rVV10", "starting_structure": "a calculated one from the Alexandria database"}, "ground_state": {"method": "r²SCAN+rVV10", "program": "dft", "energy_above_hull_meV_per_atom": 11, "magnetic_order": "ferromagnetic"}, "notes_on_the_results": {"notes": ["The mean plasma frequency is 1.04 eV for the majority spin and 2.74 eV for the minority spin, which add in squares. In these sums the two spins have 1.20 and 0.27 states per eV and atom, with root-mean-square velocities of 0.92 and 5.07 × 10⁵ m/s. With one relaxation time, the current's spin polarisation is 75%, in favour of the minority spin.", "The remaining notes are on the crystal's structure and ground state.", "r²SCAN+rVV10 can choose the wrong magnetic order in a metal."]}, "run_times": {"this_property": ["r²SCAN+rVV10 single point with band energies (5 atoms, 1,024 k-points, bands at 40 k-points, spin-polarised): 12 s on 4 vCPUs (AMD EPYC).", "r²SCAN+rVV10 single point with band energies, 4 runs (5 atoms, 1,024 k-points, spin-polarised): from 7 s (bands at 84 k-points) to 12 s (bands at 320 k-points) on 16 vCPUs (AMD EPYC), summing to 38 s.", "BoltzTraP2, band interpolation and Boltzmann transport, 3 runs (5 atoms, 22 bands): from 22 s (40 irreducible k-points) to 26 s (168 irreducible k-points) on 4 vCPUs (AMD EPYC), summing to 71 s.", "Together these used 16 vCPU-minutes."]}}